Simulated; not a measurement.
{"material": "amorphous SiO₂/largely crystalline HfO₂ with an oxide layer of 75% Sr and 25% Y", "family": "dipole layers between amorphous silica and largely crystalline hafnia", "design": {"dopant": "Y", "codopant": "Sr", "share": 75}, "added_cations_1e14_per_cm2": {"Sr": 5.44, "Y": 1.81}, "method": "Learned potentials made this structure. NEP89 quenched the two films, and PET-MAD relaxed them, and then, with every mass set to 25 u, melted the middle of the stack at 5000 K, held it at 3200 K for 4.5 ps, cooled it to 1400 K in 9 ps and then to 100 K, and relaxed it. r²SCAN at 500 eV (PAW, Γ point, dipole correction) then relaxed it for up to 12 steps, towards 0.12 eV/Å. Atoms tagged 0 stayed where the potentials put them, and those tagged 2 moved as one body. The undoped stacks' and crystalline oxides' values were calculated beforehand in the DFT code, with the same PAW files. A threshold shift is the vacuum step of a blank, which is the same stack with a layer of HfO₂, less this stack's.", "check_against_measurements": "This method missed its check: for six elements, differences between mean shifts were 0.32 V off, where 0.25 was allowed and predicting no change gives 0.44. That supports a large change's direction, and not its size. The other quantities are unchecked. Measured with Sr alone, in other stacks: the most negative of five caps of unknown dose (Kirsch et al., Applied Physics Letters, 2008), whose shifts were 0.25 to 0.6 V in size (Sivasubramani et al., VLSI Symposium 2007). Measured with Y alone, in other stacks: −0.14 V for 0.1 nm of its oxide, and −0.22 V for 0.7 nm (Zheng et al., IEEE Transactions on Electron Devices, 2022).", "limits": "There is no silicon channel, gate metal or fixed charge, and the layer was put at the interface by hand. The potentials have no explicit long-range electrostatics. PET-MAD's energies favour large dipoles more than r²SCAN's do, so it probably exaggerates differences between layers. The slab's free faces can set its gap. The melt's height is fixed by an assumed volume for each oxide, which the added thickness mostly repeats.", "note": "This is one small glass. Its step scatters from glass to glass by 0.6 to 1.2 V, depending on the layer, so only the mean of many is a prediction. A state's shares are as the DFT code divides it among the atoms, and another division would give other shares.", "zero_of_the_shifts": "The blank only adds HfO₂ to HfO₂, which should shift nothing, yet its vacuum step lies 0.26 ± 0.05 V from that of the stack with no layer, for an unknown cause. So the zero of these shifts is unsure by about that much, and those from the blank were mostly more negative than the measured ones.", "threshold_shift_of_all_cells_V": {"mean": -1.021, "standard_error": 0.069, "cells": 126, "mean_from_the_stack_with_no_layer": -0.76}, "r2SCAN": {"vacuum_step_hafnia_less_silica_eV": -0.535, "slab_gap_eV": 4.156, "highest_filled_state_shares": {"Si": 0.02, "O": 0.96, "Hf": 0.01, "Sr": 0.01, "Y": 0.0}, "lowest_empty_state_shares": {"Si": 0.12, "O": 0.64, "Hf": 0.02, "Sr": 0.19, "Y": 0.03}, "threshold_shift_V": -1.867, "largest_force_left_eV_per_angstrom": 0.917, "dopants": {"Sr": {"effective_coordination_number": 4.76, "oxygen_bond_angstrom": 2.481, "share_of_its_oxygens_on_Si": 0.6, "share_of_its_oxygens_on_Hf": 0.4}, "Y": {"effective_coordination_number": 4.56, "oxygen_bond_angstrom": 2.245, "share_of_its_oxygens_on_Si": 0.56, "share_of_its_oxygens_on_Hf": 0.44}}, "Si_O_Si_bridges": 43, "oxygens_on_one_Si": 10, "O_O_bonds": 0}, "structure_from_the_learned_potentials": {"cell_angstrom": [10.5, 10.5, 29.0], "elements": "Si O O O O O Si Si Si O O Si O O O O Si O Si O O Si Si O O O Si O O Si O O Si Si O Si O Si O O Si Si Si O O O O O Si O O O O O O O O O Si O O O Si O Si O Si O O O Si O Hf Hf Hf O O O O O O O O O O O O Hf Hf Hf O O Hf Hf Hf O Hf Hf O Hf Hf O O O O O Hf O O O Hf Hf O Hf O O O Hf O Hf O O O O O O O O Hf O O O O O O Hf Hf Hf O Hf O O O O O Sr Sr O O O Y Sr O Sr O O Sr Sr O O Y", "tags": "11100010111010010101100000010100011110001100100101010010101101101001010122221122211221111112112221212121112211112111221221111222221221212221112211111111111111111", "positions_angstrom": [[9.38, 4.797, 11.477], [8.912, 5.434, 9.931], [4.836, 10.212, 9.996], [1.648, 9.165, 5.596], [3.771, 7.743, 5.218], [7.476, 1.032, 5.859], [1.689, 2.013, 12.95], [8.667, 5.42, 8.272], [4.643, 2.47, 13.006], [1.141, 0.527, 12.566], [6.701, 1.674, 10.147], [5.131, 8.196, 6.005], [10.35, 8.934, 11.773], [7.151, 5.95, 8.152], [3.136, 3.356, 7.161], [7.074, 5.9, 14.755], [9.757, 3.975, 6.25], [5.774, 1.749, 13.858], [4.71, 3.02, 7.133], [1.918, 2.859, 11.565], [1.902, 4.305, 9.338], [0.182, 9.459, 6.212], [2.316, 7.725, 5.914], [6.136, 0.165, 7.881], [9.752, 8.157, 5.874], [8.655, 4.036, 7.438], [6.038, 0.501, 6.321], [2.252, 9.749, 10.554], [9.465, 2.635, 5.444], [1.851, 4.353, 10.962], [4.958, 1.707, 6.195], [1.26, 6.576, 5.495], [10.224, 6.617, 6.06], [3.766, 9.199, 10.636], [0.76, 2.687, 13.988], [5.55, 2.845, 10.219], [9.425, 4.935, 15.244], [5.891, 5.716, 7.163], [1.317, 1.88, 8.463], [0.708, 3.971, 6.967], [6.337, 0.129, 9.482], [4.717, 5.136, 11.883], [0.189, 0.71, 8.622], [9.818, 6.382, 7.631], [8.852, 5.852, 12.674], [0.458, 9.828, 7.788], [9.933, 0.17, 5.496], [4.595, 2.254, 11.392], [9.016, 1.282, 6.212], [8.898, 3.313, 11.636], [6.062, 6.858, 5.989], [10.478, 0.479, 10.198], [9.345, 1.273, 7.833], [4.539, 5.926, 8.055], [3.742, 7.743, 9.878], [2.402, 7.455, 7.524], [9.155, 7.599, 14.895], [9.585, 5.311, 5.321], [0.842, 10.046, 11.299], [3.18, 5.207, 11.385], [4.741, 8.423, 7.576], [4.17, 8.97, 12.182], [8.645, 6.097, 14.412], [5.104, 2.772, 8.678], [5.383, 8.186, 12.985], [5.697, 9.625, 5.498], [1.774, 3.389, 8.032], [0.507, 5.081, 11.448], [5.662, 4.224, 6.563], [3.252, 1.794, 13.564], [3.788, 7.325, 8.331], [7.544, 9.798, 10.05], [4.393, 4.388, 23.342], [7.894, 9.64, 23.36], [6.143, 1.723, 22.246], [7.893, 0.608, 21.968], [2.572, 7.244, 20.064], [7.875, 7.334, 17.992], [6.145, 8.346, 23.73], [4.394, 3.135, 21.757], [7.897, 8.389, 21.775], [6.062, 4.444, 19.732], [6.195, 1.931, 20.066], [6.141, 5.535, 23.775], [6.14, 0.289, 23.782], [4.422, 1.956, 18.06], [8.023, 4.76, 18.073], [2.482, 6.118, 18.161], [4.39, 8.545, 19.63], [6.233, 5.905, 18.365], [6.193, 7.213, 20.112], [4.393, 0.607, 21.96], [9.609, 5.963, 18.559], [0.89, 3.302, 19.575], [4.393, 9.642, 23.357], [0.893, 0.609, 21.961], [0.893, 4.389, 23.348], [7.932, 3.292, 19.609], [4.396, 8.387, 21.774], [6.114, 0.605, 18.321], [7.892, 4.387, 23.346], [0.757, 7.373, 18.063], [2.643, 0.292, 23.778], [0.863, 2.067, 17.973], [6.115, 9.726, 19.898], [0.729, 4.822, 18.123], [2.645, 6.978, 22.255], [9.64, 3.096, 23.721], [9.666, 1.982, 20.019], [2.717, 0.202, 16.183], [4.411, 3.186, 19.644], [0.921, 8.69, 19.669], [9.646, 8.348, 23.731], [7.854, 8.617, 19.691], [9.586, 7.225, 20.124], [4.433, 9.886, 18.07], [7.894, 5.863, 21.962], [9.642, 1.726, 22.25], [4.417, 7.041, 18.169], [9.645, 6.979, 22.256], [2.645, 5.536, 23.775], [6.275, 0.198, 16.259], [0.928, 10.008, 18.076], [9.638, 9.753, 19.804], [2.614, 2.01, 20.066], [2.644, 3.096, 23.713], [0.889, 3.136, 21.764], [9.644, 0.291, 23.782], [2.643, 1.725, 22.244], [7.893, 3.136, 21.76], [5.5, 4.777, 16.974], [9.643, 5.536, 23.776], [0.895, 5.86, 21.961], [7.907, 2.019, 18.008], [0.894, 8.386, 21.774], [9.647, 0.614, 18.202], [0.893, 9.642, 23.356], [6.144, 6.978, 22.254], [6.142, 3.094, 23.715], [2.699, 0.606, 18.17], [2.9, 4.455, 19.269], [9.634, 4.499, 19.977], [4.395, 5.861, 21.957], [2.643, 8.348, 23.728], [6.842, 8.74, 12.755], [0.862, 8.918, 15.835], [8.469, 1.04, 11.778], [4.692, 4.124, 13.207], [5.194, 6.57, 12.475], [7.841, 9.939, 18.14], [7.838, 9.044, 16.063], [8.379, 7.85, 11.142], [2.678, 9.76, 19.812], [7.35, 3.605, 15.875], [2.513, 5.886, 16.235], [9.504, 10.349, 16.276], [0.98, 3.937, 15.856], [4.66, 6.0, 15.155], [4.911, 8.418, 14.54], [5.699, 4.418, 10.748], [4.535, 0.109, 15.047]]}, "structure_after_r2SCAN": {"cell_angstrom": [10.5, 10.5, 29.0], "elements": "Si O O O O O Si Si Si O O Si O O O O Si O Si O O Si Si O O O Si O O Si O O Si Si O Si O Si O O Si Si Si O O O O O Si O O O O O O O O O Si O O O Si O Si O Si O O O Si O Hf Hf Hf O O O O O O O O O O O O Hf Hf Hf O O Hf Hf Hf O Hf Hf O Hf Hf O O O O O Hf O O O Hf Hf O Hf O O O Hf O Hf O O O O O O O O Hf O O O O O O Hf Hf Hf O Hf O O O O O Sr Sr O O O Y Sr O Sr O O Sr Sr O O Y", "tags": "11100010111010010101100000010100011110001100100101010010101101101001010122221122211221111112112221212121112211112111221221111222221221212221112211111111111111111", "positions_angstrom": [[9.277, 4.622, 11.303], [8.917, 5.486, 9.895], [4.778, 10.128, 9.938], [1.648, 9.165, 5.596], [3.771, 7.743, 5.218], [7.476, 1.032, 5.859], [1.416, 1.799, 12.616], [8.667, 5.42, 8.272], [4.302, 2.411, 12.94], [1.531, 0.199, 12.346], [6.57, 1.532, 10.235], [5.131, 8.196, 6.005], [10.383, 8.742, 11.713], [7.151, 5.95, 8.152], [3.136, 3.356, 7.161], [6.794, 5.874, 14.623], [9.757, 3.975, 6.25], [5.302, 1.503, 13.755], [4.71, 3.02, 7.133], [1.672, 2.704, 11.288], [1.831, 4.364, 9.294], [0.182, 9.459, 6.212], [2.316, 7.725, 5.914], [6.136, 0.165, 7.881], [9.752, 8.157, 5.874], [8.655, 4.036, 7.438], [6.038, 0.501, 6.321], [2.211, 9.482, 10.261], [9.465, 2.635, 5.444], [1.723, 4.269, 10.901], [4.958, 1.707, 6.195], [1.26, 6.576, 5.495], [10.224, 6.617, 6.06], [3.745, 9.093, 10.569], [-0.007, 2.086, 13.278], [5.437, 2.706, 10.233], [9.008, 4.423, 15.081], [5.891, 5.716, 7.163], [1.317, 1.88, 8.463], [0.708, 3.971, 6.967], [6.304, 0.027, 9.493], [4.644, 4.991, 11.795], [0.189, 0.71, 8.622], [9.818, 6.382, 7.631], [8.544, 5.431, 12.537], [0.458, 9.828, 7.788], [9.933, 0.17, 5.496], [4.331, 2.192, 11.315], [9.016, 1.282, 6.212], [8.856, 3.133, 11.099], [6.062, 6.858, 5.989], [10.489, 0.355, 10.181], [9.345, 1.273, 7.833], [4.539, 5.926, 8.055], [3.828, 7.61, 9.898], [2.402, 7.455, 7.524], [9.065, 7.121, 14.511], [9.585, 5.311, 5.321], [0.884, 9.805, 11.136], [3.066, 5.026, 11.418], [4.741, 8.423, 7.576], [4.111, 8.914, 12.14], [8.363, 5.666, 14.251], [5.104, 2.772, 8.678], [5.21, 7.956, 12.938], [5.697, 9.625, 5.498], [1.774, 3.389, 8.032], [0.394, 4.961, 11.483], [5.662, 4.224, 6.563], [2.782, 2.121, 13.546], [3.788, 7.325, 8.331], [7.481, 9.654, 10.085], [3.966, 3.498, 22.742], [7.467, 8.75, 22.76], [5.716, 0.833, 21.646], [7.466, -0.282, 21.368], [2.158, 6.381, 19.47], [7.473, 6.424, 17.502], [5.718, 7.456, 23.13], [3.968, 2.244, 21.157], [7.47, 7.499, 21.175], [5.636, 3.584, 19.199], [5.762, 1.067, 19.484], [5.714, 4.645, 23.175], [5.713, -0.601, 23.182], [4.015, 1.143, 17.453], [7.574, 3.882, 17.545], [2.03, 5.257, 17.619], [3.96, 7.711, 19.021], [5.848, 5.057, 17.856], [5.733, 6.352, 19.532], [3.966, -0.283, 21.36], [9.19, 5.121, 17.914], [0.458, 2.471, 19.013], [3.966, 8.752, 22.757], [0.466, -0.282, 21.361], [0.466, 3.499, 22.748], [7.527, 2.451, 19.067], [3.969, 7.497, 21.174], [5.715, -0.216, 17.782], [7.465, 3.497, 22.746], [0.35, 6.522, 17.472], [2.216, -0.598, 23.178], [0.414, 1.258, 17.41], [5.694, 8.85, 19.289], [0.33, 3.974, 17.57], [2.218, 6.087, 21.655], [9.213, 2.206, 23.121], [9.245, 1.123, 19.446], [2.2, -0.3, 15.644], [4.001, 2.348, 19.059], [0.472, 7.822, 19.066], [9.219, 7.458, 23.131], [7.45, 7.752, 19.088], [9.198, 6.358, 19.521], [3.992, 9.093, 17.436], [7.467, 4.973, 21.362], [9.216, 0.836, 21.65], [3.997, 6.211, 17.558], [9.218, 6.089, 21.656], [2.218, 4.646, 23.175], [5.952, -0.306, 15.745], [0.485, 9.183, 17.481], [9.199, 8.898, 19.21], [2.196, 1.133, 19.458], [2.218, 2.206, 23.113], [0.462, 2.245, 21.164], [9.218, -0.599, 23.182], [2.216, 0.835, 21.644], [7.466, 2.246, 21.16], [5.089, 3.965, 16.429], [9.216, 4.646, 23.176], [0.468, 4.97, 21.361], [7.496, 1.193, 17.475], [0.467, 7.496, 21.174], [9.203, -0.193, 17.626], [0.466, 8.752, 22.756], [5.717, 6.088, 21.654], [5.715, 2.204, 23.115], [2.239, -0.181, 17.67], [2.478, 3.598, 18.729], [9.22, 3.654, 19.378], [3.968, 4.971, 21.357], [2.216, 7.458, 23.128], [6.696, 8.55, 12.958], [0.473, 8.471, 15.136], [8.567, 1.008, 11.787], [4.673, 4.012, 13.128], [5.129, 6.457, 12.229], [7.423, 9.068, 17.503], [7.372, 8.435, 15.317], [8.312, 7.714, 11.296], [2.243, 8.891, 19.221], [6.874, 2.765, 15.464], [2.117, 4.954, 15.701], [9.052, 9.832, 15.622], [0.588, 3.059, 15.394], [4.272, 5.672, 15.009], [4.596, 8.04, 14.42], [5.651, 4.27, 10.722], [4.109, -0.24, 14.76]]}, "run_times": ["melt and quench of 2 cells with the learned potential PET-MAD, 64 runs (161 atoms): 2,506 to 7,075 s each on 4 vCPUs (AMD EPYC, Intel Xeon).", "r²SCAN relaxation, 128 runs (161 atoms): 135 to 1,122 s each on 16 vCPUs (AMD EPYC, Intel Xeon).", "HSE06 single point, 4 runs (161 atoms): 545 to 1,214 s each on 16 vCPUs (AMD EPYC, Intel Xeon)."]}